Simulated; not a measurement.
{"formula": "Ra5SrS6", "space_group": "C2/m", "property": "relaxed structure and formation energy", "method": {"name": "r²SCAN+rVV10", "program": "dft", "known_error": "On compounds with a large volume per atom in our tests, it missed measured formation enthalpies by 0.06 eV per atom and volumes by 1.7% on average."}, "notes": ["A learned potential took the relaxation's first steps, and DFT finished it. No distortion of lower symmetry was looked for, except any that an order of spins or orbitals brings, so the crystal may be unstable against one.", "The values with spin–orbit coupling rest on a further run, with no atom moved. All the others leave it out.", "The hull is built from a list of measured and predicted phases of these elements, in the same method. Most of those were relaxed by a learned potential and then loosely by DFT, which in a few left the potential's cell as it was.", "A label such as Ra1 counts that element's sites, in the structure's order.", "The formation energy is relative to bcc Ra, fcc Sr (ferromagnetic in r²SCAN+rVV10, unlike the real metal; the moments lower that metal by about 8 meV per Sr atom) and orthorhombic S₈.", "Our list of phases has no other structure of this formula, so none was compared.", "Nearly all the compounds of Ra from which the hull is built are copies of like elements' compounds, so a missing competing phase is likelier than usual.", "Radium has no stable isotope, so this crystal is radioactive.", "The gap in r²SCAN+rVV10 is typically 20 to 30% too narrow, by our tests.", "With spin–orbit coupling a gap in r²SCAN+rVV10 is usually too narrow, so it needn't be nearer the real one than the gap without."], "structure": {"cell": {"a": 7.961, "b": 13.779, "c": 7.949, "beta": 109.51}, "sites": [["Ra", "2a", 0, 0, 0], ["Ra", "4g", 0, 0.3326, 0], ["Ra", "4h", 0, 0.1664, 0.5], ["Sr", "2d", 0, 0.5, 0.5], ["S", "4i", 0.2613, 0, 0.7432], ["S", "8j", 0.2405, 0.3401, 0.7421]], "relaxed_in": "r²SCAN+rVV10", "before_relaxation": {"source": "a guess, made by putting other elements into another crystal's structure, with its cell estimated from like compounds, by learned potentials and a fit to DFT's volumes", "space_group": "C2/m", "cell": {"a": 7.986, "b": 13.82, "c": 7.965, "beta": 109.55}, "sites": [["Ra", "2a", 0, 0, 0], ["Ra", "4g", 0, 0.3343, 0], ["Ra", "4h", 0, 0.1667, 0.5], ["Sr", "2d", 0, 0.5, 0.5], ["S", "4i", 0.2599, 0, 0.7441], ["S", "8j", 0.2415, 0.3397, 0.7433]]}}, "values": {"formation_energy_eV_per_atom": -2.302, "energy_above_hull_meV_per_atom": 20, "cohesive_energy_eV_per_atom": 4.7, "band_gap_eV": 2.67, "gap_is_direct": true, "least_direct_gap_eV": 2.67, "density_g_per_cm3": 5.7, "volume_Å3_per_atom": 34.25, "magnetic_order": "none", "formation_energy_with_spin_orbit_eV_per_atom": -2.302, "band_gap_with_spin_orbit_eV": 2.52, "least_direct_gap_with_spin_orbit_eV": 2.52, "dimensions_of_bonding": 3, "is_polar": false, "nearest_neighbours_Å": {"Sr–S": 3.12, "Ra–S": 3.24}, "neighbours": {"Ra1": "6 S (4 at 3.24 and 2 at 3.37 Å) [RaS₆ octahedron, angles 86 to 94°]", "Ra2": "6 S (4 at 3.24 and 2 at 3.36 Å) [RaS₆ octahedron, angles 86 to 92°]", "Ra3": "6 S at 3.26 Å [RaS₆ octahedron, angles 86 to 92°]", "Sr": "6 S (4 at 3.12 and 2 at 3.13 Å) [SrS₆ octahedron]", "S1": "1 Sr at 3.13 Å and 5 Ra (2 at 3.24, 2 at 3.26 and 1 at 3.37 Å)", "S2": "1 Sr at 3.12 Å and 5 Ra (2 at 3.24, 2 at 3.26 and 1 at 3.36 Å)"}, "lowest_mixture_of_other_formulas": [{"formula": "RaS", "space_group": "Fm-3m", "share_of_atoms": 0.833, "formation_energy_eV_per_atom": -2.289, "structure_is_by_analogy": true}, {"formula": "SrS", "space_group": "Fm-3m", "share_of_atoms": 0.167, "formation_energy_eV_per_atom": -2.489, "structure_is_from": "the Materials Project"}], "energy_above_that_mixture_meV_per_atom": 20}, "notes_on_the_results": {"notes": ["Through their 6 S, Ra1 and Ra2 each share edges with 10 Ra and 2 Sr, and corners with 4 Ra (Ra–S–Ra 176°) and 2 Sr. Through its 6 S, Ra3 shares edges with 9 Ra and 3 Sr, and corners with 6 Ra (Ra–S–Ra 176°). Through its 6 S, Sr shares edges with 12 Ra, and corners with 6 Ra.", "The relaxed crystal is itself among the listed phases, one built by analogy with a form of Ba₅SrS₆.", "No moments survive from a start with parallel spins.", "The band gap is direct, at the zone-boundary point k = (0.5, 0.5, −0.5). The conduction bands are as low at the zone-boundary point k = (0, 1, 0), to within 0.01 eV. Here k is in the reciprocal axes of the conventional cell."]}, "run_times": {"relaxation_and_ground_state": ["The learned potential PET-MAD, first guess at the structure, which DFT may not use (12 atoms): 12 s on 4 vCPUs (Intel Xeon).", "r²SCAN+rVV10 single point, 2 runs (12 atoms, 3×3×3 k-mesh): 32 s and 91 s (spin-polarised) on 4 vCPUs (Intel Xeon).", "r²SCAN+rVV10 single point (12 atoms, 96 k-points): 9 s on 16 vCPUs (AMD EPYC).", "r²SCAN+rVV10 relaxation (12 atoms, 3×3×3 k-mesh, 4 steps): 41 s on 16 vCPUs (Intel Xeon).", "r²SCAN+rVV10 single point with band energies, 2 runs (12 atoms, 3×3×3 k-mesh): 9 s (bands at 46 k-points) and 31 s (bands at 81 k-points) on 16 vCPUs.", "r²SCAN+rVV10 single point with band energies (12 atoms, 3×3×3 k-mesh, bands at 11 k-points): 45 s on 4 vCPUs (Intel Xeon).", "r²SCAN+rVV10+SOC single point with band energies, 2 runs (12 atoms, 3×3×3 k-mesh): 38 s (bands at 8 k-points) and 7.8 min (with a search for the band edges over many further k-points) on 16 vCPUs (AMD EPYC).", "Together these used 2.8 vCPU-hours."]}}